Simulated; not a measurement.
{"material": "amorphous Sb₆₀Te₄₀", "nominal_atomic_percent": {"Sb": 60.0, "Te": 40.0}, "how_its_cells_were_made": "A learned potential (a NEP) cooled 6 melts of about 100 atoms (starting temperature 1200 K) at 2.1 to 6.3 K/ps, under 0.3 GPa, and another, PET-MAD, annealed them. VASP, in r²SCAN+rVV10 without spin, then relaxed each glass's atoms and volume at 0 K. The melts were cooled under a load, which was chosen to bring six trial glasses near their measured densities. So fast a quench leaves more disorder than a real glass has, and the composition may really crystallise or unmix.", "cell": "Number 6 of 6. One cell's values scatter about the glass's.", "atoms_in_the_cell": {"Sb": 60, "Te": 40}, "structure": {"method": "A learned potential's quench, last relaxed in r²SCAN+rVV10 by our DFT code.", "cubic_cell_side_angstrom": 15.116, "positions_angstrom": {"Sb": [[0.64, 0.39, 4.48], [7.39, 12.03, 13.14], [9.54, 9.08, 3.94], [2.62, 10.3, 11.09], [15.0, 10.39, 7.06], [11.43, 10.48, 8.7], [14.03, 13.63, 14.83], [5.75, 1.2, 9.03], [6.6, 7.23, 13.6], [6.09, 13.76, 10.33], [1.13, 7.3, 0.13], [1.37, 14.71, 8.57], [7.26, 6.26, 9.23], [12.12, 1.32, 9.42], [4.46, 3.1, 10.85], [0.2, 7.0, 9.52], [4.12, 11.54, 2.65], [4.65, 0.14, 13.38], [3.85, 1.09, 0.86], [8.93, 14.28, 14.22], [10.86, 4.47, 11.87], [0.76, 4.14, 1.59], [13.24, 9.92, 2.49], [6.45, 2.36, 1.04], [10.21, 6.5, 7.26], [2.39, 3.13, 14.56], [1.85, 8.66, 4.25], [1.17, 11.55, 3.03], [12.71, 8.37, 13.48], [13.76, 12.34, 8.88], [11.86, 5.79, 3.37], [13.39, 3.37, 11.02], [7.81, 1.57, 13.12], [9.66, 13.06, 4.91], [9.17, 10.36, 14.85], [13.47, 4.99, 8.63], [3.3, 12.96, 10.21], [1.08, 5.36, 11.73], [8.75, 0.67, 10.57], [11.21, 14.93, 3.22], [9.08, 2.72, 3.75], [11.97, 10.15, 5.15], [3.91, 12.24, 6.49], [3.28, 8.42, 1.74], [2.07, 2.89, 3.76], [0.6, 4.86, 5.25], [2.12, 14.09, 12.58], [7.25, 12.73, 7.81], [7.49, 14.84, 5.72], [1.14, 12.62, 5.68], [13.23, 8.7, 10.57], [9.54, 10.75, 10.93], [4.02, 4.51, 8.27], [4.29, 5.85, 2.6], [5.22, 12.85, 14.85], [13.58, 2.36, 1.96], [11.27, 15.04, 11.8], [7.01, 7.19, 2.49], [9.85, 3.12, 9.5], [0.81, 3.66, 7.86]], "Te": [[4.59, 7.08, 9.34], [6.64, 4.32, 7.24], [4.46, 13.91, 4.14], [12.61, 7.51, 6.11], [14.99, 9.73, 14.46], [2.4, 9.79, 8.14], [11.57, 11.17, 13.23], [14.14, 1.25, 14.24], [7.13, 9.66, 9.45], [4.71, 4.83, 15.06], [2.95, 6.54, 5.74], [11.1, 8.33, 1.39], [9.11, 5.44, 4.38], [14.56, 1.34, 7.02], [9.23, 8.37, 12.82], [8.25, 11.44, 3.08], [9.7, 1.49, 6.24], [2.82, 7.27, 12.86], [13.25, 13.96, 4.94], [6.35, 9.23, 0.52], [5.6, 9.88, 11.79], [1.27, 1.21, 10.83], [9.95, 13.06, 8.67], [8.26, 5.76, 0.43], [14.63, 7.43, 2.95], [11.69, 4.22, 0.97], [1.03, 14.04, 1.6], [14.88, 11.32, 11.25], [3.03, 11.3, 14.01], [3.6, 0.85, 7.21], [7.7, 14.76, 1.58], [4.68, 9.96, 4.95], [11.67, 12.99, 1.21], [12.81, 3.47, 4.74], [6.22, 2.73, 3.84], [6.93, 4.45, 11.5], [10.65, 2.07, 13.64], [8.53, 8.71, 6.77], [10.88, 7.0, 10.06], [14.09, 5.52, 13.59]]}}, "density": {"method": "The volume that VASP's r²SCAN+rVV10 gave after the learned potential's quench.", "known_error": "It was about 4% under the measured density in 32 chalcogenide glasses and films.", "g_per_cm3": 5.97}, "thermal_conductivity": {"method": "Calculated by the harmonic theory of Allen and Feldman, in r²SCAN+rVV10 without spin, by our plane-wave PAW DFT code. That relaxed the cell's atoms again at its volume, to 0.003 eV/Å, and found its force constants by perturbation theory, at 300 eV and Γ. They were interpolated to 4×4×4 wavevectors. The long-ranged forces of the Born charges are left out in this cell, where the filled and empty levels at that k-point, which may be a defect's, lie within 0.5 eV, and the levels there are smeared by 0.05 eV. A mode's diffusivity sums its couplings to the others by the heat flux, and we gave that sum's delta function a Gaussian's standard deviation of 0.27 meV, which is four spacings of the lower half of the modes. The modes have Bose–Einstein statistics, and the structure is frozen at every temperature. Anharmonicity, the long free paths of sound waves, any electrons' heat and a film's interfaces are left out.", "known_error": "It usually reads low, and it failed its check on changes. For about 35 chalcogenide glasses and films at room temperature, it gave a median of about 0.75 of the measured value, and 0.6 to 1.15 for eight in ten. Most bulk selenides read about 0.7, as did Ge₂Sb₂Te₅, the best-measured film, while one laboratory's films and two Te-rich glasses mostly read high. It followed the changes among bulk Ge–Ga–Se glasses, but among like tellurides it did worse than assuming none. Other temperatures are unchecked, and many such glasses soften or crystallise below 600 K.", "at_300_k_w_per_m_k": 0.149, "along_x_y_and_z_at_300_k_w_per_m_k": [0.152, 0.143, 0.151], "by_temperature_w_per_m_k": {"100 K": 0.139, "150 K": 0.145, "200 K": 0.147, "250 K": 0.148, "300 K": 0.149, "400 K": 0.149, "500 K": 0.149, "600 K": 0.15}}, "notes_on_the_results": {"remarks": ["6 of the 6 melts showed Bragg peaks at first, and ended amorphous only when cooled again, faster."]}, "run_times": ["r²SCAN+rVV10 relaxation, perturbation theory and Allen–Feldman sums in our DFT code (100 atoms): 3,327 s on 16 vCPUs (AMD EPYC)."]}